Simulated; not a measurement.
{"step": "CHOH* → COH* + H*", "face": "Cu(111)", "about": "Part of a network of reactions for the thermal atomic layer deposition of Cu on itself. The slab was cut from the crystal at rev-vdW-DF2's lattice (a = 3.608 Å), and is 6.2 Å thick, with its lowest 50% of atoms held. In rev-vdW-DF2's tests of this slab with Cl, CO and an adatom, a finer k-mesh than the energies' moved an energy of adsorption by up to 0.02 eV (1.4%), a wider cell (where the site was the same) by 0.03 eV (2.2%), and more held layers by 0.04 eV (3.0%), where the percentages are of those energies' mean size.", "method": "Plane-wave PAW DFT in our DFT code. rev-vdW-DF2 made the structures and vibrations, from starts that learned potentials proposed, and r²SCAN+rVV10, optB88-vdW and RPBE are single points on those structures. optB88-vdW is close kin to rev-vdW-DF2, so their agreement shows little, and RPBE has no dispersion, so it binds large fragments too weakly. A star marks what is adsorbed. Each fragment is alone in its cell on a clean face, where a film that grows is crowded and rough. Energies are electronic, with no zero-point energy unless they say so. The slab is Cu64, with its lowest 32 atoms held, in a cell of 0.90 nm² by 22.5 Å, with a dipole correction. Its k-mesh is 2×2 shifted for structures and 4×4 shifted for energies, which are extrapolated from a Gaussian smearing of 0.2 eV. Each energy had a search for lower electronic states. rev-vdW-DF2's also tested for a magnet, and the other methods have spin only where it found one. Wavenumbers are with the slab held still, so by the reduced mass the stretch of a bond to one of its atoms is too low, by up to about half where that atom is much the lighter. Reactants and products are each at their lowest found, and apart, from runs that aren't among those timed here. Atoms count as bonded within 1.22 times the sum of their covalent radii plus 0.1 Å, and hollows of different stacking aren't told apart.", "search": "The learned potential PET-MAD began 18 scans and 40 guesses with the bonds half made, and refined the lowest, which it also tried at 24 other places. Another learned potential climbed from 32 copies of the lowest tops. DFT tried 3 of the lowest paths, and a lower one may exist. Moves between sites and conformers are taken to be faster than the step. One calculator jumped between all these structures, which is the likely cause of any warning on its trajectory's energy.", "known_errors": ["Against 15 barriers of small molecules on Ru, Rh, Ir and NiAl, derived from measurements (three are those of functionals that match molecular beams, one of them RPBE), the mean absolute error was 0.41 eV (46% of the mean size) in rev-vdW-DF2, 0.50 (55%) in r²SCAN+rVV10, 0.35 (39%) in optB88-vdW and 0.16 (18%) in RPBE. On average rev-vdW-DF2 put the 7 from the gas 0.56 eV (77%) too low, the 5 splittings on the surface 0.29 eV (31%) too low and the 3 recombinations 0.28 eV (22%) too high. In rev-vdW-DF2, 29 differences between them of over 0.2 eV (0.87 on average) were 58% off, and 86% had the right sign. So rev-vdW-DF2 missed our pass mark (0.2 eV and 25%, with differences under 50% off and 85% right in sign). RPBE met it. Trends between faces are barely tested. No measured case had a halogen, a precursor or a large ligand, or was on Mo or a silicide.", "A random 162 steps were searched again on PET-MAD alone, about three times as hard and from another seed. In rev-vdW-DF2 its top was over 0.1 eV lower (about 14% of a typical barrier) in 24, and that much higher in 11. Only 10 of the lower ones were converged saddles that lead to the products, and those were at most 0.5 eV lower.", "As a test of the program alone, VASP made r²SCAN+rVV10 single points on the same structures for 1099 steps of smaller fragments without spin. Its barriers differed from our DFT code's by a mean 0.004 eV (0.6% of their mean size), and by at most 0.03."], "outcome": "The top is a saddle that was converged on DFT's forces, with a negative curvature along its mode. DFT relaxations from its two sides gave the structures before and after it. Those could stop at 0.05 eV/Å, so either may be a shelf and no true minimum.", "top_above_the_reactants_eV": {"rev-vdW-DF2": 0.78, "r²SCAN+rVV10": 0.68, "optB88-vdW": 0.87, "RPBE": 0.84, "range": "0.19 eV, 24% of their mean size (0.19 eV without RPBE)"}, "reaction_energy_eV": {"rev-vdW-DF2": 0.13, "r²SCAN+rVV10": -0.03, "optB88-vdW": 0.2, "RPBE": 0.18, "range": "0.23 eV, 170% of their mean size (0.23 eV without RPBE)", "signs": "too near zero to tell"}, "rates": {"about": "By transition-state theory, at kT/h over the highest in free energy of the top and the two sides, with no tunnelling, diffusion or count of equivalent paths. Where two fragments meet, a constant is per site, and is to be multiplied by both coverages. The adsorbate's atoms vibrate harmonically on a rigid slab, with imaginary modes and those under 50 cm⁻¹ raised to that, which understates the entropy of what is loosely bound.", "°C": [200, 300, 400], "forward": {"rev-vdW-DF2_zero_point_change_to_the_top_eV": -0.2, "rev-vdW-DF2_prefactor_over_the_top_at_300_°C_per_s": "5.6e+12", "log10_rate_constant_per_s": {"rev-vdW-DF2": [6.5, 7.7, 8.5], "r²SCAN+rVV10": [7.6, 8.6, 9.3], "optB88-vdW": [5.5, 6.8, 7.8], "RPBE": [5.8, 7.1, 8.0], "range": [2.1, 1.8, 1.5], "range_without_RPBE": [2.1, 1.8, 1.5]}}, "backward": {"rev-vdW-DF2_zero_point_change_to_the_top_eV": -0.08, "rev-vdW-DF2_prefactor_over_the_top_at_300_°C_per_s": "1.7e+13", "log10_rate_constant_per_s": {"rev-vdW-DF2": [7.0, 8.1, 9.0], "r²SCAN+rVV10": [6.4, 7.7, 8.6], "optB88-vdW": [6.7, 7.9, 8.8], "RPBE": [6.8, 8.0, 8.8], "range": [0.6, 0.4, 0.4], "range_without_RPBE": [0.6, 0.4, 0.4]}}}, "in_rev-vdW-DF2": {"apart": {"CHOH*": "C to 2 Cu", "COH*": "C to 3 Cu", "H*": "H to 3 Cu"}, "along_the_path": {"before": {"eV_against_the_top_on_the_structures_mesh": -0.79, "parting_C1–H2_Å": 1.1, "bonded": "C to 2 Cu"}, "top": {"eV_against_the_top_on_the_structures_mesh": 0.0, "parting_C1–H2_Å": 1.65, "bonded": "C to 3 Cu; H to 3 Cu"}, "after": {"eV_against_the_top_on_the_structures_mesh": -0.52, "parting_C1–H2_Å": 2.81, "bonded": "C to 3 Cu; H to 3 Cu"}}, "at_the_top": {"bonds_to_the_slab_Å": {"C1–Cu(s)": [1.94, 1.96, 2.04], "H2–Cu(s)": [1.74, 1.78, 1.84]}, "own_bonds_Å": {"C1–O3": 1.33, "O3–H4": 0.98}, "bader_charge_e": -0.45, "bader_charges_e": {"C1": 0.17, "H2": -0.11, "O3": -1.08, "H4": 0.58}, "work_function_eV": {"clean": 5.02, "with_it": 4.59}, "d_band_centre_of_the_bonded_atoms_when_clean_eV": -2.44, "largest_move_of_a_slab_atom_Å": 0.16, "wavenumbers_cm-1": "345i 118 160 182 314 368 404 529 1009 1112 1239 3551", "structure_Å": "C1 0.00 0.00 1.34; H2 -1.42 -0.78 1.00; O3 0.06 0.01 2.67; H4 0.02 0.92 3.01; Cu(s) -1.41 0.84 0.12; Cu(s) -0.07 -1.53 0.13; Cu(s) 1.18 0.82 0.05; Cu(s) -2.68 -1.45 0.01"}}, "run_times": ["a search for a fragment's poses with the learned potential PET-MAD (68 atoms): 122 s on 16 vCPUs (Intel Xeon).", "a search for a step's saddles with the learned potential PET-MAD (68 atoms): 456 s on 16 vCPUs (AMD EPYC).", "rev-vdW-DF2 search for a saddle and its ends in our DFT code, with the learned potential PET-MAD choosing the steps, 2 runs (68 atoms): 379 to 458 s each on 16 vCPUs (AMD EPYC).", "rev-vdW-DF2 relaxation of a slab in our DFT code (64 atoms): 33 s on 16 vCPUs (AMD EPYC).", "rev-vdW-DF2 single point on a slab in our DFT code, with a search for lower electronic states, 3 runs (64 to 68 atoms): 61 to 339 s each on 16 vCPUs (AMD EPYC, Intel Xeon).", "r²SCAN+rVV10 single point on a slab in our DFT code, with a search for lower electronic states, 2 runs (64 to 68 atoms): 156 to 253 s each on 16 vCPUs (AMD EPYC, Intel Xeon).", "optB88-vdW single point on a slab in our DFT code, with a search for lower electronic states, 2 runs (64 to 68 atoms): 51 to 59 s each on 16 vCPUs (AMD EPYC).", "RPBE single point on a slab in our DFT code, with a search for lower electronic states, 2 runs (64 to 68 atoms): 42 to 95 s each on 16 vCPUs (AMD EPYC, Intel Xeon).", "searches for saddles and their ends with a learned potential, and not DFT (68 atoms): 23 s on one shared H100.", "rev-vdW-DF2 force constants of an adsorbate by finite differences in our DFT code (68 atoms): 283 s on 16 vCPUs (AMD EPYC)."]}